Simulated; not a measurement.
{"formula": "Mo3Ga", "space_group": "Pm-3n", "property": "relaxed structure and ground state", "method": {"name": "SCAN", "program": "VASP 6.6.1", "in_general": "The crystal is relaxed with density functional theory in VASP, a plane-wave PAW code, using SCAN, a meta-GGA functional, with spin. DFT starts from a learned potential's guess (PET-MAD or PET-OMat) where that lies near the starting structure, and from the starting structure too where the guess goes far. A few collinear magnetic orders are tried wherever a moment survives, and the relaxation keeps the starting symmetry unless such an order lowers it. All this is at 0 K, for perfectly ordered crystals, without zero-point energy, spin–orbit coupling, a Hubbard U or long-range dispersion forces. VASP gives the energies, forces and stresses, and our own optimiser moves the atoms and the cell, with the stress corrected for the finite cutoff."}, "structure": {"cell": {"a": 4.929}, "sites": [["Mo", "6c", 0.25, 0, 0.5], ["Ga", "2a", 0, 0, 0]], "relaxed_in": "SCAN", "starting_structure": "a measured one from the Crystallography Open Database", "before_relaxation": {"space_group": "Pm-3n", "cell": {"a": 4.945}, "sites": [["Mo", "6c", 0.25, 0, 0.5], ["Ga", "2a", 0, 0, 0]]}}, "values": {"volume_Å3_per_atom": 14.97, "density_g_per_cm3": 9.92, "formation_energy_eV_per_atom": -0.189, "band_gap_eV": 0.0, "magnetic_order": "none"}, "measured": ["Measured at 300 K: a = 4.945 Å (Routledge et al., Chemistry of Materials, 2021; COD 4003990). The relaxed volume is 1.0% smaller."], "notes_on_the_results": {"notes": ["Relaxed Mo₃Ga: space group Pm-3n, 8 atoms in the primitive cell, 14.97 Å³ per atom, 9.92 g/cm³", "Neighbours: Mo has 10 Mo (2 at 2.46 and 8 at 3.02 Å) and 4 Ga at 2.76 Å. Ga has 12 Mo at 2.76 Å [icosahedron].", "Formation energy: −0.189 eV per atom, from bcc Mo (space group Im-3m) and α-Ga (space group Cmce).", "Magnetism: no moments. No lower state came from starting with parallel spins.", "Band gap (SCAN): none, so it is a metal. The density of states at the Fermi level, averaged over about 0.1 eV, is 0.45 per eV per atom."]}, "run_times": {"this_calculation": ["VASP, SCAN single point, 4 runs (8 atoms): from 5.3 min (54 k-points, spin-polarised, light settings) to 54 min (256 k-points, spin-polarised, light settings) on 4 vCPUs (AMD EPYC), summing to 96 min.", "The learned potential PET-OMat, finite-difference Hessian to precondition DFT's relaxation (8 atoms): 8 s on 4 vCPUs (Intel Xeon).", "VASP, SCAN relaxation (8 atoms, 256 k-points, 3 steps): 5.0 min on 16 vCPUs (AMD EPYC).", "VASP, SCAN single point with band energies (8 atoms, 500 k-points, bands at 44 k-points): 19 min on 16 vCPUs (AMD EPYC).", "Together these used 13 vCPU-hours."]}}